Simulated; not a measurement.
{"formula": "Ca2CrRhO6", "space_group": "P2_1/c", "property": "relaxed structure and formation energy", "method": {"name": "r²SCAN+U (U = 1 eV on Cr)", "program": "dft", "known_error": "On oxides and halides with a U in our tests, it missed measured formation enthalpies by 0.03 eV per atom and volumes by 1% on average. Its competing phases and elements may have used any of our builds. Put on one zero, their energies agreed within 0.13 meV per atom in nine of ten, but about one magnetic run in fifty ended in another state."}, "notes": ["A learned potential took the relaxation's first steps, and DFT finished it. No distortion of lower symmetry was looked for, except any that an order of spins or orbitals brings, so the crystal may be unstable against one.", "The hull is built from a list of measured and predicted phases of these elements, in the same method. Most of those were relaxed by a learned potential and then loosely by DFT, which in a few left the potential's cell as it was.", "The energies of the metals with a U, and of O₂, F₂ and Cl₂, each have a shift that is fitted to measured formation enthalpies.", "The states at the Fermi level are averaged over about 0.1 eV.", "A label such as O1 counts that element's sites, in the structure's order.", "The formation energy is relative to fcc Ca, Cr's fitted energy, fcc Rh and O₂'s fitted energy.", "Our list of phases has no other structure of this formula, so none was compared.", "The calculation leaves out spin–orbit coupling, which is strong on Rh, and can change or remove the moments, and with them the order and any gap.", "r²SCAN+U can choose the wrong magnetic order, or give one to a crystal that really has none."], "caution": "Some of these results are doubtful; see the notes after them.", "values": {"formation_energy_eV_per_atom": -2.306, "energy_above_hull_meV_per_atom": 43, "band_gap_eV": 0.0, "states_at_fermi_level_per_eV_per_atom": 0.38, "unenhanced_sommerfeld_coefficient_mJ_per_K2_per_mol_of_atoms": 0.89, "density_g_per_cm3": 5.04, "volume_Å3_per_atom": 10.91, "magnetic_order": "ferrimagnetic", "kind_of_order_is_decided_in_this_method": true, "net_moment_μB_per_formula_unit": 1.0, "dimensions_of_bonding": 3, "is_polar": false, "nearest_neighbours_Å": {"Cr–O": 1.93, "Rh–O": 1.97, "Ca–O": 2.29}, "neighbours": {"Ca": "8 O at 2.29 to 2.63 Å [1 more O at 3.07 Å]", "Cr": "6 O (2 at 1.93, 2 at 1.94 and 2 at 1.95 Å) [CrO₆ octahedron]", "Rh": "6 O (2 at 1.97, 2 at 1.98 and 2 at 1.99 Å) [RhO₆ octahedron]", "O1": "1 Cr at 1.93 Å, 1 Rh at 1.97 Å (Cr–O–Rh 152°) and 2 Ca at 2.29 and 2.37 Å", "O2": "1 Cr at 1.95 Å, 1 Rh at 1.98 Å (Cr–O–Rh 151°) and 3 Ca (1 at 2.31, 1 at 2.55 and 1 at 2.62 Å)", "O3": "1 Cr at 1.94 Å, 1 Rh at 1.99 Å (Cr–O–Rh 151°) and 3 Ca (1 at 2.32, 1 at 2.54 and 1 at 2.63 Å)"}, "shortest_distances_of_other_pairs_Å": {"Ca–Cr": 3.08, "Ca–Rh": 3.09, "Ca–Ca": 3.72, "Cr–Rh": 3.78}, "lowest_mixture_of_other_formulas": [{"formula": "CaCrO4", "space_group": "I4_1/amd", "share_of_atoms": 0.4, "formation_energy_eV_per_atom": -2.456, "structure_is_from": "the Materials Project"}, {"formula": "CaRh2O4", "space_group": "Pnma", "share_of_atoms": 0.35, "formation_energy_eV_per_atom": -1.747, "structure_is_from": "the Materials Project"}, {"formula": "CaO", "space_group": "Fm-3m", "share_of_atoms": 0.133, "formation_energy_eV_per_atom": -3.293, "structure_is_from": "the Materials Project"}, {"formula": "CaCr2O4", "space_group": "Pnma", "share_of_atoms": 0.117, "formation_energy_eV_per_atom": -2.708, "structure_is_from": "the Materials Project"}], "energy_above_that_mixture_meV_per_atom": 43}, "structure": {"cell": {"a": 5.302, "b": 5.453, "c": 9.228, "beta": 125.1}, "sites": [["Ca", "4e", 0.2612, 0.0531, 0.7492], ["Cr", "2a", 0, 0, 0], ["Rh", "2d", 0.5, 0, 0.5], ["O", "4e", 0.1607, 0.0234, 0.2472], ["O", "4e", 0.2426, 0.7055, 0.0446], ["O", "4e", 0.3411, 0.2003, 0.0449]], "relaxed_in": "r²SCAN+U (U = 1 eV on Cr)", "before_relaxation": {"source": "a calculated one from the Alexandria database", "space_group": "P2_1/c", "cell": {"a": 5.384, "b": 5.553, "c": 9.385, "beta": 124.97}, "sites": [["Ca", "4e", 0.2624, 0.056, 0.7489], ["Cr", "2a", 0, 0, 0], ["Rh", "2d", 0.5, 0, 0.5], ["O", "4e", 0.1565, 0.0267, 0.2499], ["O", "4e", 0.2466, 0.702, 0.0477], ["O", "4e", 0.3503, 0.2016, 0.0487]]}}, "notes_on_the_results": {"notes": ["Through its 8 O, Ca shares faces with 1 Cr and 1 Rh, edges with 4 Ca, 2 Cr and 2 Rh, and corners with 6 Ca, 1 Cr and 1 Rh. Through its 6 O, Cr shares faces with 2 Ca, edges with 4 Ca, and corners with 2 Ca and 6 Rh. Through its 6 O, Rh shares faces with 2 Ca, edges with 4 Ca, and corners with 2 Ca and 6 Cr.", "Occupations of the d shells' natural orbitals, out of 1 for each spin, with U = 1 eV on Cr: Cr, majority 0.95, 0.92, 0.72, 0.37, 0.36 and minority 0.28 × 2, 0.16, 0.14, 0.13.", "The electrons with a U may settle in several states, and this is the lowest that a search found in this cell.", "The crystal comes out as a metal with its U, which suits insulators: a U favours moments, and an order of charges or orbitals that would open a gap can be missed."]}, "run_times": {"relaxation_and_ground_state": ["The learned potential PET-OMat, first guess at the structure, which DFT may not use (20 atoms): 7 s on 4 vCPUs (Intel Xeon).", "r²SCAN+U single point, 8 runs (20 atoms): from 15 s (24 k-points, spin-polarised, light settings) to 40 s (36 k-points, spin-polarised) on 4 vCPUs (Intel Xeon), summing to 3.8 min.", "r²SCAN+U single point, 32 runs (spin-polarised): from 9 s (20 atoms, 120 k-points, light settings) to 3.2 min (40 atoms, 80 k-points, light settings) on 16 vCPUs, summing to 26 min.", "r²SCAN+U search for the lowest filling of the orbitals, 2 runs (20 atoms, 12 k-points, spin-polarised, light settings): 25 to 69 s each on 4 vCPUs.", "r²SCAN+U single point (20 atoms, 36 k-points, spin-polarised): 33 s on 4 vCPUs (AMD EPYC).", "r²SCAN+U single point, 2 runs (spin-polarised, light settings): 86 s (40 atoms, 70 k-points) and 3.8 min (20 atoms, 120 k-points) on 16 vCPUs (AMD EPYC).", "r²SCAN+U single point (40 atoms, 63 k-points, spin-polarised, light settings): 7.7 min on 32 vCPUs (AMD EPYC).", "r²SCAN+U relaxation (20 atoms, 200 k-points, spin-polarised, 11 steps): 5.2 min on 16 vCPUs (AMD EPYC).", "r²SCAN+U relaxation, 4 runs: from 26 s (20 atoms, 200 k-points, 7 steps) to 5.1 min (40 atoms, 96 k-points, spin-polarised, 9 steps) on 16 vCPUs, summing to 9.5 min.", "r²SCAN+U single point with band energies, 3 runs (20 atoms, 420 k-points, spin-polarised): from 40 s (bands at 30 k-points) to 50 s (bands at 93 k-points) on 16 vCPUs (AMD EPYC), summing to 2.3 min.", "Together these used 17 vCPU-hours."]}}